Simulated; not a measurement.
{"formula": "LaYZn2As2O2", "space_group": "P4mm", "property": "point defect", "of": {"defect": "Al on Zn's site"}, "method": {"name": "r²SCAN supercell at one k-point, searched from several starting structures in PBEsol, corrected for its size, and set against HSE06's band edges", "program": "VASP 6.6.1, with our DFT code for the band edges and the permittivity, and pydefect 0.10.1 for the correction"}, "notes": ["Charges from +1 to −1 were calculated, in a supercell of 64 atoms whose images lie 11.4 Å apart. There, at one mean-value k-point, away from Γ, VASP relaxed eleven defect structures with PBEsol, and then, with r²SCAN, the best at each charge that the defect held. A relaxation stops, often at its first step in the second functional, once it is predicted to gain under 4 meV more in the first or 8 meV in the second, and that gain is counted. One that runs out of steps may have up to 50 meV left. The size correction (after Kumagai and Oba) uses a static permittivity of 19 to 28 by axis.", "O₂ is taken as no richer than at 1000 K and 1 bar, and all else is at 0 K.", "Only the nearest neighbours are listed, so longer bonds may be left out.", "The remaining notes are on the crystal's structure and ground state.", "The gap in r²SCAN is typically 20 to 30% too narrow, by our tests."], "values": {"host_band_gap_eV": 1.57, "stable_charges": [1, 0], "transition_levels": [{"charges": "+1/0", "above_valence_band_eV": 1.57, "below_conduction_band_eV": 0.01, "kind": "shallow donor"}], "formation_energy_with_fermi_level_at_valence_band_top_eV": {"+1": 0.91, "0": 2.48, "-1": 4.47}, "formation_energy_with_fermi_level_in_mid_gap_eV": 1.7, "growth_for_these_energies": {"favours_the_defect": "most", "chemical_potentials_from_elements_at_0_K_eV": {"Al": -1.69, "Zn": -0.02}, "in_equilibrium_with": ["the phases into which the crystal would decompose, in its place", "solid LaZnAsO from the Materials Project", "solid YZnAsO from the Materials Project", "solid YAs from the Materials Project", "solid LaZn₁₃ from the Materials Project", "solid Y₃Al₅O₁₂ from the Materials Project", "solid LaZn₃As₃ from the Materials Project"]}}, "structure": {"cell": {"a": 4.014, "c": 9.005}, "sites": [["La", "1a", 0, 0, 0], ["Y", "1b", 0.5, 0.5, 0.2555], ["Zn", "2c", 0.5, 0, 0.6294], ["As", "1a", 0, 0, 0.456], ["As", "1b", 0.5, 0.5, 0.8042], ["O", "2c", 0.5, 0, 0.1415]], "relaxed_in": "r²SCAN", "starting_structure": "a calculated one from the Open Quantum Materials Database"}, "ground_state": {"method": "r²SCAN", "program": "our DFT code", "energy_above_hull_meV_per_atom": 10, "magnetic_order": "none"}, "notes_on_the_results": {"notes": ["Aligned by the mean electrostatic potential, HSE06's valence-band top lies 0.22 eV below r²SCAN's, and its conduction-band bottom 0.21 eV above r²SCAN's, whose gap is 1.14 eV with the supercell's settings. Unless it is said below, a deep level stays put while those edges move, so its depth changes by that edge's shift.", "The level (+1/0) is shallow: no deeper state of its electron was found by a search that began in PBEsol, and a hydrogen-like model with a calculated band mass of 0.27 free-electron masses binds it by under 0.01 eV. No negative state was found to be stable in the gap (though the crossing (+1/−1) lies only 0.20 eV inside the conduction band).", "At a charge of +1, it has 4 As at 2.48 Å and 4 Zn at 2.90 Å, where Zn had 4 As at 2.55 Å and 4 Zn at 2.84 Å.", "At a charge of −1 it or the atoms near it can rearrange, but the best such structure that was found misses being stable by 0.41 eV where it comes nearest: it has 3 As at 2.46 to 2.49 Å, 3 Zn at 2.62 to 2.96 Å and 1 Y at 2.94 Å, where Zn had 4 As at 2.55 Å and 4 Zn at 2.84 Å (of which 2 Zn are now 3.49 Å away and 1 As is now 3.71 Å away), and lies 1.2 Å off the site.", "These energies put the crystal 10 meV per atom above its competing phases of other formulas, which is within the functional's error, so it is taken as level with them, which narrows the chemical potentials' range or fixes them.", "At a charge of −1 the extra electrons spread widely from each of the search's usual starting structures that settled in PBEsol, whose conduction band lies too low. So four distorted starting structures were relaxed again at a k-point where that band lies 0.29 eV higher. The lowest structure that kept those electrons localised was relaxed in r²SCAN at the usual k-point, and kept them there too."], "on_the_method": {"known_error": "Twenty donors' levels were 0.15 eV from measured ones on average, but the seven deeper than 0.1 eV were 0.4 off and the worst 1.4; formation energies were 0.5 eV off for Schottky and Frenkel pairs, nearly all in halides, and a like calculation of neutral oxygen vacancies was 0.8 eV off."}}, "run_times": {"this_property": ["Our DFT code, r²SCAN single point (8 atoms, 64 k-points): 22 s on 4 vCPUs (Intel Xeon).", "Our DFT code, HSE06 single point with band energies (8 atoms, 147 k-points, bands at 1 k-point): 1.8 min on 16 vCPUs (Intel Xeon).", "Our DFT code, r²SCAN single point with band energies (8 atoms, 128 k-points, bands at 4 k-points): 14 s on 4 vCPUs (Intel Xeon).", "Our DFT code, r²SCAN DFPT Γ-point phonons, permittivity and Born charges with their ground state (8 atoms, 144 k-points, 486-point k-mesh for the density and further k-points of its own for the field's response): 90 s on 16 vCPUs (Intel Xeon).", "pydefect, finite-size charge corrections, 11 runs: 1 to 4 s each on 4 vCPUs, summing to 28 s.", "Its runs, timed or not, include those on the perfect crystal, and any on an element, but not those behind its hull of competing phases."]}}